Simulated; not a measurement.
{"formula": "BP", "space_group": "R-3m", "property": "Bader charges", "method": {"name": "r²SCAN, with Bader's analysis of the density", "program": "our DFT code", "known_error": "In our tests on over 100 crystals, our DFT code's and VASP's mean charges of an element differed by 0.01 e in the median, and by about 0.3 e at most, in perchlorates, where our DFT code's match a calculation with all the electrons."}, "notes": ["A Bader charge is not an oxidation state: in a salt it's usually smaller, and in an alloy it also counts how the atoms share the space.", "Our own script averages the atoms' charges, and gives any maximum of the density on a bond between two like atoms of a non-metal or metalloid to those atoms."], "values": {"mean_charges_e": {"B": 0.67, "P": -0.67}, "mean_basin_volumes_Å3": {"B": 6.4, "P": 17.1}}, "structure": {"cell": {"a": 3.213, "c": 15.731}, "sites": [["B", "6c", 0, 0, 0.0564], ["P", "6c", 0, 0, 0.43]], "relaxed_in": "r²SCAN", "starting_structure": "a calculated one from the Alexandria database"}, "ground_state": {"method": "r²SCAN", "program": "our DFT code", "energy_above_hull_meV_per_atom": 107, "magnetic_order": "none"}, "notes_on_the_results": {"notes": ["The remaining notes are on the crystal's structure and ground state.", "The crystal lies 107 meV per atom above another structure of this formula, a measured one (COD 9008835) in space group F-43m.", "At its size, the gap in r²SCAN is typically 20 to 40% too narrow, by our tests, and can be under half the real one."]}, "run_times": {"this_property": ["Our DFT code, r²SCAN single point with Bader charges (4 atoms, 864 k-points): 4 s on 4 vCPUs (AMD EPYC)."]}}